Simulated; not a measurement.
{"formula": "CrFeP", "space_group": "Pnma", "property": "phonon spectrum", "method": {"name": "harmonic phonons by finite displacements in r²SCAN", "program": "The DFT code for the forces and phonopy 4.13 for the interpolation, with our own scripts for the force constants and sums", "known_error": "In our tests of r²SCAN on magnetic insulators, mostly with a U, the highest optical frequency at Γ, without any longitudinal shift, was typically 1% from the measured one and at worst 35% (17 crystals), and the entropy, which lacks the spins' part, up to 22% too low (4)."}, "notes": ["The force constants are from frozen waves at 9 distinct wavevectors, on a superlattice that is at least 13 Å across.", "The sums over the modes are given whether or not the crystal survives to each temperature, and leave out anharmonicity, thermal expansion and the spins' part.", "An instability between the calculated wavevectors could be missed, as could a weak one to a uniform strain.", "The Debye temperature is that of a Debye spectrum with the same mean frequency, and can lie far from the usual one, which rests on the sound waves.", "The dispersion's lines are in the reciprocal axes of the conventional cell, and run from Γ up to the wave that doubles the primitive cell. A point with * is interpolated, which is least sure for the lowest branches, and can make a real mode imaginary. Without the LO–TO splitting, its longitudinal modes may be too low at ζ = 0, and any interpolated point is less sure.", "Wavevectors q are in the reciprocal axes of the conventional cell.", "The remaining notes are on the crystal's structure and ground state.", "r²SCAN's large moments can open a gap in a chalcogenide or pnictide of Fe, Co or Ni that is really a metal, as FeSe is, though a real gap may also be over twice as wide.", "r²SCAN can choose the wrong magnetic order, or give one to a crystal that really has none."], "caution": "Some of these results are doubtful; see the notes after them.", "structure": {"cell": {"a": 5.854, "b": 3.576, "c": 6.566}, "sites": [["Cr", "4c", 0.0212, 0.25, 0.175], ["Fe", "4c", 0.1444, 0.25, 0.563], ["P", "4c", 0.2752, 0.25, 0.876]], "relaxed_in": "r²SCAN", "starting_structure": "a measured one from the Crystallography Open Database"}, "values": {"has_imaginary_modes": false, "highest_frequency_cm-1": 480, "optical_frequencies_at_gamma_cm-1": [187, 188, 198, 203, 205, 211, 216, 216, 221, 239, 243, 249, 251, 271, 272, 279, 280, 285, 291, 310, 341, 375, 378, 379, 386, 406, 418, 422, 430, 431, 444, 457, 459], "frequencies_at_zone_boundary_cm-1": {"q = (0, 0, 1/2)": [115, 115, 116, 116, 185, 185, 202, 202, 212, 212, 227, 227, 239, 239, 261, 261, 261, 261, 271, 271, 274, 274, 325, 325, 374, 374, 393, 393, 412, 412, 426, 426, 449, 449, 472, 472], "q = (1/2, 0, 0)": [123, 123, 127, 127, 182, 182, 206, 206, 208, 208, 215, 215, 228, 228, 242, 242, 270, 270, 281, 281, 286, 286, 324, 324, 376, 376, 399, 399, 417, 417, 419, 419, 452, 452, 479, 479], "q = (1/2, 0, 1/2)": [142, 142, 143, 143, 176, 176, 184, 184, 224, 224, 225, 225, 237, 237, 248, 248, 270, 270, 273, 273, 273, 273, 300, 300, 379, 379, 400, 400, 417, 417, 420, 420, 454, 454, 466, 466], "q = (0, 1/2, 0)": [178, 178, 185, 185, 193, 193, 206, 206, 217, 217, 225, 225, 246, 246, 251, 251, 259, 259, 275, 275, 300, 300, 331, 331, 360, 360, 381, 381, 421, 421, 422, 422, 449, 449, 457, 457], "q = (0, 1/2, 1/2)": [182, 182, 187, 187, 207, 207, 208, 208, 215, 215, 219, 219, 230, 230, 243, 243, 259, 259, 278, 278, 294, 294, 337, 337, 360, 360, 383, 383, 420, 420, 427, 427, 453, 453, 457, 457], "q = (1/2, 1/2, 0)": [188, 188, 188, 188, 206, 206, 206, 206, 220, 220, 220, 220, 234, 234, 234, 234, 267, 267, 267, 267, 315, 315, 315, 315, 372, 372, 372, 372, 419, 419, 419, 419, 458, 458, 458, 458], "q = (1/2, 1/2, 1/2)": [195, 195, 195, 195, 199, 199, 199, 199, 217, 217, 217, 217, 235, 235, 235, 235, 258, 258, 258, 258, 320, 320, 320, 320, 379, 379, 379, 379, 422, 422, 422, 422, 454, 454, 454, 454]}, "dispersion_cm-1": {"(ζ, 0, 0)": {"ζ = 0": [0, 0, 0, 187, 188, 198, 203, 205, 211, 216, 216, 221, 239, 243, 249, 251, 271, 272, 279, 280, 285, 291, 310, 341, 375, 378, 379, 386, 406, 418, 422, 430, 431, 444, 457, 459], "ζ = 1/4*": [63, 68, 96, 170, 176, 193, 201, 205, 209, 214, 216, 229, 234, 242, 243, 258, 260, 272, 273, 281, 283, 293, 317, 330, 373, 381, 390, 393, 409, 418, 421, 426, 448, 449, 458, 471], "ζ = 1/2": [123, 123, 127, 127, 182, 182, 206, 206, 208, 208, 215, 215, 228, 228, 242, 242, 270, 270, 281, 281, 286, 286, 324, 324, 376, 376, 399, 399, 417, 417, 419, 419, 452, 452, 479, 479]}, "(0, ζ, 0)": {"ζ = 0": [0, 0, 0, 187, 188, 198, 203, 205, 211, 216, 216, 221, 239, 243, 249, 251, 271, 272, 279, 280, 285, 291, 310, 341, 375, 378, 379, 386, 406, 418, 422, 430, 431, 444, 457, 459], "ζ = 1/4*": [103, 114, 161, 188, 196, 200, 201, 204, 215, 219, 220, 221, 232, 232, 244, 259, 265, 269, 275, 286, 293, 304, 309, 332, 366, 370, 380, 383, 416, 416, 418, 442, 445, 446, 452, 464], "ζ = 1/2": [178, 178, 185, 185, 193, 193, 206, 206, 217, 217, 225, 225, 246, 246, 251, 251, 259, 259, 275, 275, 300, 300, 331, 331, 360, 360, 381, 381, 421, 421, 422, 422, 449, 449, 457, 457]}, "(0, 0, ζ)": {"ζ = 0": [0, 0, 0, 187, 188, 198, 203, 205, 211, 216, 216, 221, 239, 243, 249, 251, 271, 272, 279, 280, 285, 291, 310, 341, 375, 378, 379, 386, 406, 418, 422, 430, 431, 444, 457, 459], "ζ = 1/4*": [60, 62, 100, 158, 162, 202, 203, 207, 215, 224, 225, 226, 241, 246, 246, 253, 260, 266, 269, 275, 281, 296, 303, 341, 373, 375, 386, 394, 406, 418, 422, 430, 439, 455, 457, 467], "ζ = 1/2": [115, 115, 116, 116, 185, 185, 202, 202, 212, 212, 227, 227, 239, 239, 261, 261, 261, 261, 271, 271, 274, 274, 325, 325, 374, 374, 393, 393, 412, 412, 426, 426, 449, 449, 472, 472]}}, "density_of_states": {"bin_width_cm-1": 25, "percent_of_modes": [0, 0, 0, 1, 1, 2, 3, 9, 15, 11, 12, 6, 5, 2, 4, 7, 8, 5, 9, 0]}, "mean_frequency_cm-1": 294, "mean_frequency_by_element_cm-1": {"Cr": 223, "Fe": 285, "P": 373}, "debye_temperature_of_the_mean_frequency_K": 563, "widest_gap_cm-1": 16, "branch_groups": [{"branches": 24, "range_cm-1": [0, 343], "kinetic_energy_percent": {"Cr": 48, "Fe": 40, "P": 12}}, {"branches": 12, "range_cm-1": [359, 480], "kinetic_energy_percent": {"P": 75, "Fe": 20}}], "zero_point_energy_meV_per_atom": 54.6, "vibrational_free_energy_meV_per_atom": {"50 K": 55, "100 K": 54, "200 K": 46, "298 K": 29, "600 K": -61, "1000 K": -237}, "vibrational_entropy_J_per_K_mol_atoms": {"50 K": 0.4, "100 K": 3.4, "200 K": 12.3, "298 K": 20.0, "600 K": 35.8, "1000 K": 48.2}, "isochoric_heat_capacity_J_per_K_mol_atoms": {"50 K": 1.5, "100 K": 8.1, "200 K": 17.3, "298 K": 20.9, "600 K": 23.8, "1000 K": 24.5}, "isochoric_specific_heat_at_298_K_J_per_g_K": 0.452, "mean_on_site_force_constant_N_per_m": {"Cr": 161, "Fe": 292, "P": 269}, "rms_displacement_along_one_axis_at_298_K_Å": {"Cr": 0.061, "Fe": 0.051, "P": 0.055}, "rms_displacement_along_one_axis_at_0_K_Å": {"Cr": 0.039, "Fe": 0.034, "P": 0.04}, "rms_displacement_by_axis_at_298_K_Å": {"Cr": {"a": 0.062, "b": 0.062, "c": 0.058}, "Fe": {"a": 0.052, "b": 0.051, "c": 0.051}, "P": {"a": 0.055, "b": 0.054, "c": 0.056}}}, "ground_state": {"method": "r²SCAN", "program": "dft", "energy_above_hull_meV_per_atom": 0, "magnetic_order": "antiferromagnetic"}, "notes_on_the_results": {"notes": ["No Born charges could be had, so the LO–TO splitting is left out near Γ, and the top of each band of modes may be too low. So may the highest frequency, and any gap between the bands may be too wide or not be real.", "The zone's boundary is listed only where a wave doubles the cell. The softest mode there has 41% of its kinetic energy on Fe, 39% on Cr and 20% on P, and moves the atoms mostly along b.", "The forces are those of its calculated antiferromagnetic order at 0 K."]}, "run_times": {"this_property": ["r²SCAN single point, 69 runs (spin-polarised): from 35 s (12 atoms, 432 k-points) to 9.6 min (48 atoms, 108 k-points) on 16 vCPUs (AMD EPYC), summing to 3.9 h.", "PBEsol+U single point, 8 runs (12 atoms, spin-polarised): from 8 s to 30 s (both of those: 45 k-points, light settings) on 4 vCPUs (AMD EPYC), summing to 2.2 min.", "PBEsol+U single point (12 atoms, 588 k-points, spin-polarised): 33 s on 16 vCPUs (AMD EPYC).", "PBEsol+U search for the lowest filling of the orbitals, 2 runs (12 atoms, spin-polarised, light settings): 16 s (16 k-points) and 25 s (24 k-points) on 4 vCPUs (AMD EPYC).", "PBEsol+U relaxation, 2 runs (12 atoms, spin-polarised): 18 s (250 k-points, 2 steps) and 61 s (280 k-points, 14 steps) on 16 vCPUs (AMD EPYC).", "PBEsol+U single point with band energies (12 atoms, 588 k-points, bands at 254 k-points, spin-polarised): 46 s on 16 vCPUs (AMD EPYC).", "phonopy, phonon spectrum and thermal properties from given force constants (12 atoms): 2 s on 4 vCPUs (AMD EPYC).", "phonopy, phonon density of states from given force constants (12 atoms): 2 s on 4 vCPUs (AMD EPYC).", "phonopy, phonon dispersion from given force constants (12 atoms): 1 s on 4 vCPUs (AMD EPYC).", "Together these used 63 vCPU-hours."]}}